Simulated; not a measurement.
{"formula": "CaLa2Te4", "space_group": "I-42d", "property": "band gap", "method": {"name": "HSE06, without phonons or spin–orbit coupling, but for the values that name the coupling", "program": "dft", "known_error": "In our tests on 150 semiconductors to which it gave 1 to 4 eV, HSE06 missed the measured gap by 0.3 eV on average, and was up to about 1 eV too narrow in ionic ones."}, "notes": ["HSE06's band edges were sought on its k-mesh, at points where the ground state's bands lie at or near their edges, and where its own levels pointed to a narrower gap. So a place that symmetry doesn't fix is usually taken from those bands, and is only rough.", "The change that spin–orbit coupling makes to the gap is from HSE06 made self-consistent with it.", "In our tests on 16 gaps under 4 eV, HSE06 with the coupling was 0.2 eV narrower than measured on average, and it can be 1 eV narrower in an ionic crystal.", "Coordinates of k are in the reciprocal axes of the conventional cell."], "values": {"band_gap_eV": 1.83, "gap_type": "indirect, but nearly direct", "valence_top_at": "near k = (0, 0, 0.22)", "conduction_bottom_at": "Γ", "least_direct_gap_eV": 1.84, "least_direct_gap_at": "Γ", "band_gap_with_spin_orbit_eV": 1.53, "gap_type_with_spin_orbit": "direct, or nearly so", "least_direct_gap_with_spin_orbit_eV": 1.53}, "structure": {"cell": {"a": 9.598, "c": 9.735}, "sites": [["Ca", "4a", 0, 0, 0], ["La", "8d", 0.3739, 0.25, 0.125], ["Te", "16e", 0.0738, 0.1798, 0.3021]], "relaxed_in": "r²SCAN+rVV10", "starting_structure": "a calculated one from the Materials Project"}, "ground_state": {"method": "r²SCAN+rVV10", "program": "dft", "energy_above_hull_meV_per_atom": 19, "band_gap_eV": 1.54, "band_gap_with_spin_orbit_eV": 1.28, "magnetic_order": "none"}, "notes_on_the_results": {"notes": ["At their nearest, the two edges' k-points lie 0.14 Å⁻¹ apart."]}, "run_times": {"this_property": ["HSE06 single point with band energies, 2 runs (14 atoms): 33 s (2×2×2 k-mesh, bands at 2 k-points) and 75 s (3×3×3 k-mesh, bands at 5 k-points) on 16 vCPUs (AMD EPYC).", "HSE06+SOC single point with band energies (14 atoms, 2×2×2 k-mesh, bands at 2 k-points): 3.2 min on 32 vCPUs (AMD EPYC).", "Together these used 2.2 vCPU-hours."]}}